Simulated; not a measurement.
{"formula": "Y3NS2", "space_group": "P-3m1", "property": "orbital make-up of the electronic states", "method": {"name": "r²SCAN, with Löwdin's projections of the states", "program": "our DFT code", "known_error": "In our tests on 61 crystals, our DFT code and VASP agreed within 0.05 eV on a centre and 1 point on a share nine times in ten, but another choice of orbitals often changes a share by 10 to 60% of itself, and typically moves a centre by 0.1 eV, or by 0.3 for an early metal's d and 0.7 for a metal's p."}, "notes": ["Our DFT code projects the states on free atoms' orbitals, made orthogonal by Löwdin's method, and our own script averages over energy, so counts and shares are approximate.", "A shell's centre is the mean energy of the middle 80% of its filled states, over all its element's atoms, and its marks are the means around their 10% and 90% points. Its count includes its share of the bonds, so a formally empty shell has one too.", "What a shell has below the lowest energy that is counted, as in the 2s bands of N, O and F, is left out, so its count can be short.", "Energies are from the Fermi level, and states are counted down to −12 eV. A shell may have gaps between its marks, so its centre is a mean and needn't be a level. Weight in a distant band can pull a mark far out, and the centre too.", "Densities of states are of both spins, and are converged to about 5%, except beside narrow peaks and in dips. Those at the Fermi level are averaged over about 0.1 eV, so beside a steep edge they take in its tail.", "The rest of the states lies in shells that aren't named, such as most elements' outer s, or in no orbital, as between the atoms. Most metals' empty p shells aren't projected on, so their neighbours' counts and shares take in part of that weight.", "The d shell of Y is wide enough to take in part of the neighbours' states, so its weight in the filled states and at the Fermi level can be too high."], "values": {"filled_shells": {"Y 4d": {"electrons_per_atom": 1.8, "centre_eV": -3.63, "lower_mark_eV": -6.2, "upper_mark_eV": -0.3}, "N 2p": {"electrons_per_atom": 4.2, "centre_eV": -3.77, "lower_mark_eV": -4.6, "upper_mark_eV": -3.5}, "S 3p": {"electrons_per_atom": 4.6, "centre_eV": -5.39, "lower_mark_eV": -6.5, "upper_mark_eV": -4.1}}, "states_at_the_fermi_level_per_eV_per_atom": 0.34, "mean_states_per_eV_per_atom_in_ranges_from_the_fermi_level": {"−1.5 to 0 eV": 0.21, "−0.3 to 0 eV": 0.34, "0 to 0.3 eV": 0.29, "0 to 1.5 eV": 0.42}, "shares_at_the_fermi_level_percent": {"Y 4d": 80, "S 3p": 7, "N 2p": 5, "the rest": 8}, "states_at_the_fermi_level_per_eV_per_atom_of_its_element": {"Y 4d": 0.54, "N 2p": 0.097, "S 3p": 0.073}}, "structure": {"cell": {"a": 3.696, "c": 9.525}, "sites": [["Y", "1a", 0, 0, 0], ["Y", "2d", "1/3", "2/3", 0.3647], ["N", "1b", 0, 0, 0.5], ["S", "2d", "1/3", "2/3", 0.8211]], "relaxed_in": "r²SCAN", "starting_structure": "a calculated one from the Open Quantum Materials Database"}, "ground_state": {"method": "r²SCAN", "program": "our DFT code", "energy_above_hull_meV_per_atom": 37, "magnetic_order": "none"}, "notes_on_the_results": {"notes": ["Within 1.5 eV of the Fermi level the density of states, per eV and atom and averaged over about 0.1 eV, is highest (0.53) at the upper end of that range. Within 1.5 eV of the Fermi level it is lowest (0.079) at the lower end of that range."]}, "run_times": {"this_property": ["Our DFT code, r²SCAN single point with density of states (6 atoms, 484 k-points, 2,800-point k-mesh for the density of states): 10 s on 16 vCPUs (Intel Xeon)."]}}